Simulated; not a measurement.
{"formula": "Cr3Ir", "space_group": "Pm-3n", "property": "relaxed structure and ground state", "method": {"name": "SCAN", "program": "VASP 6.6.1", "in_general": "The crystal is relaxed with density functional theory in VASP, a plane-wave PAW code, using SCAN, a meta-GGA functional, with spin. DFT starts from a learned potential's guess (PET-MAD or PET-OMat) where that lies near the starting structure, and from the starting structure too where the guess goes far. A few collinear magnetic orders are tried wherever a moment survives, and the relaxation keeps the starting symmetry unless such an order lowers it. All this is at 0 K, for perfectly ordered crystals, without zero-point energy, spin–orbit coupling, a Hubbard U or long-range dispersion forces. VASP gives the energies, forces and stresses, and our own optimiser moves the atoms and the cell, with the stress corrected for the finite cutoff."}, "structure": {"cell": {"a": 4.666}, "sites": [["Cr", "6c", 0.25, 0, 0.5], ["Ir", "2a", 0, 0, 0]], "relaxed_in": "SCAN", "starting_structure": "a measured one from the Crystallography Open Database", "before_relaxation": {"space_group": "Pm-3n", "cell": {"a": 4.685}, "sites": [["Cr", "6c", 0.25, 0, 0.5], ["Ir", "2a", 0, 0, 0]]}}, "values": {"volume_Å3_per_atom": 12.7, "density_g_per_cm3": 11.38, "formation_energy_eV_per_atom": -0.099, "band_gap_eV": 0.0, "magnetic_order": "antiferromagnetic", "net_spin_moment_μB_per_formula_unit": 0.0, "largest_atomic_spin_moment_μB": 1.76}, "measured": ["Measured at an unlisted temperature: a = 4.685 Å (Flükiger et al., Journal of Physics and Chemistry of Solids 32, 459, 1971; COD 1524369). The relaxed volume is 1.2% smaller."], "notes_on_the_results": {"notes": ["Relaxed Cr₃Ir: space group Pm-3n, 8 atoms in the primitive cell, 12.70 Å³ per atom, 11.38 g/cm³", "Neighbours: Cr has 10 Cr (2 at 2.33 and 8 at 2.86 Å) and 4 Ir at 2.61 Å. Ir has 12 Cr at 2.61 Å [icosahedron].", "Formation energy: −0.099 eV per atom, from antiferromagnetic bcc Cr (space group Im-3m) and fcc Ir (space group Fm-3m).", "Magnetism: antiferromagnetic, with no net moment. Spins are opposed in all of the Cr–Cr pairs at 2.33 Å and in half at 2.86 Å. The spins form alternating (111) layers, 1.3 Å apart. The moments within atomic spheres, whose radii are about 0.4 of each atom's shortest bond and so grow with it, are Cr ±1.76 μB.", "This is the lowest state found from 24 collinear starts. On one structure close to the final one, rougher runs with fewer k-points give the states these energies in meV per Cr, by the share of Cr–Cr pairs that are opposed: this order (all at 2.33 Å and half at 2.86 Å), −210; 2/3 at 2.33 Å and 2/3 at 2.86 Å, −125; half at 2.33 Å and half at 2.86 Å, −68; none at 2.33 Å and 2/3 at 2.86 Å (1.1 μB on Cr), −49; parallel (0.8 μB on Cr), 0. With each relaxed and with the full k-points, this state lies 189 meV per Cr below the state without moments. The list leaves out further states, from −47 up.", "This order strains the crystal by up to 1.1%, which is averaged out in the structure above.", "Band gap (SCAN): none, so it is a metal. The density of states at the Fermi level, averaged over about 0.1 eV, is 0.73 per eV per atom."]}, "run_times": {"this_calculation": ["VASP, SCAN single point, 19 runs: from 3.2 min (8 atoms, 256 k-points, light settings) to 40 min (16 atoms, 128 k-points, spin-polarised, light settings) on 4 vCPUs, summing to 4.0 h.", "VASP, SCAN single point, 10 runs (spin-polarised): from 10 min (8 atoms, 500 k-points) to 79 min (16 atoms, 128 k-points, light settings) on 16 vCPUs, summing to 5.2 h.", "The learned potential PET-OMat, finite-difference Hessian to precondition DFT's relaxation, 8 runs: from 8 s to 12 s (both of those: 8 atoms) on 4 vCPUs (AMD EPYC), summing to 76 s.", "VASP, SCAN relaxation, 5 runs (8 atoms, 256 k-points, spin-polarised): from 14 min (4 steps) to 62 min (5 steps) on 16 vCPUs, summing to 3.2 h.", "VASP, SCAN relaxation, 3 runs (16 atoms, spin-polarised): from 48 min to 88 min (both of those: 5×5×5 k-mesh, 6 steps) on 32 vCPUs (AMD EPYC), summing to 3.1 h.", "VASP, SCAN single point with band energies (8 atoms, 500 k-points, bands at 125 k-points, spin-polarised): 12 min on 16 vCPUs (Intel Xeon).", "Together these used 252 vCPU-hours."]}}